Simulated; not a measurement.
{"what": "The passage of one Pd atom through monolayer 1T-SnS₂ with no defect.", "series": ["Metals through monolayer 1T-SnS₂ with no defect (the metal changes)", "Pd through openings in monolayer 1T-SnS₂ (the opening changes)", "Pd through sheets with no defect (the sheet changes)"], "method": "Plane-wave PAW DFT in our DFT code, with a smooth cutoff about 390 eV, Gaussian smearing of 0.01 eV, a dipole correction and a search for lower electronic states at each minimum and top. Structures, and every value that names no other method, are from r²SCAN+rVV10 on Γ alone, at its own lattice constant. The values of HSE06+rVV10, rev-vdW-DF2, RPBE are single points at those structures, and not their own minima or saddles. HSE06's rVV10 has our DFT code's own fitted damping. RPBE has no dispersion. Each value under energies includes the change that r²SCAN+rVV10 gave on a Γ-centred 3×3 k-mesh. The periodic cell is neutral, with one guest, and the sheet free-standing, with no substrate, metal film or field. Energies are static, with no zero-point or thermal terms, and with collinear spin and no spin–orbit coupling.", "search": "The learned potential PET-MAD-S 1.6 proposed the structures: it dropped the atom on up to ten spots of each face (or of one, where they're alike) and put it at 16 random places in the sheet, all within 2.4 Å of the cell's middle, and relaxed 11 ways through, of which 2 had their minima relaxed in DFT. The minima and tops given here were then relaxed in r²SCAN+rVV10, with every atom free and the cell fixed, the tops by a climbing elastic band. The atom was also dropped on any of the usual sites that those lacked in r²SCAN+rVV10 itself. The path is the lowest over all those hops, which may be joined through copies by symmetry. Hops that looked far lower than the highest weren't climbed. No path was tried on which the atom stays behind in place of one of the sheet's, so a lower route may exist.", "lab_check": "The barriers are unchecked, as we found no measured one for a metal's passage through a known opening. Against related measurements, mostly on supported sheets or bulk crystals, r²SCAN+rVV10 missed two of our marks. Taking a top under the free atom's energy plus 0.3 eV as passable, it gave 4 of 5 reported outcomes (3 of them inferred with DFT's help), but not the only one that was blocked, Au at bilayer silica. For K on graphene it gave a binding 46% (0.46 eV) stronger, and a height just over 7% lower, than those on graphite, against marks of 25% and 7%. It met our marks on 6 bond lengths in graphene's holes (1.2% off on average; 4 are EXAFS fits of N-doped carbon powders) and on adatoms' sites and magnetism (5 of 6 right, but not Co's site).", "known_errors": "The search can miss a lower path or minimum. A second one, with other random starts and twice the effort, moved 5 of 58 random cases' barriers by over 0.1 eV: one down by 0.4 eV (53%), and four up by 8 to 14%. Another learned potential led DFT to a barrier over 0.1 eV lower in 2 of 27 (by 4 to 5%), and to such a deeper minimum in 1 of 28 (by 7% of its binding). Cells about twice as large moved 10 barriers by 0.05 eV on average (1.5% of their mean, but 45% of the smallest), and their binding energies by up to 7%, though the cases that depend most on the k-mesh weren't among them. In 4 cases VASP, on the same structures, differed by up to 0.02 eV in the barrier (at most 8%) and up to 0.13 eV in the binding energy (29% of that one).", "definitions": "A minimum counts if the guest has pulled none of the sheet's atoms from its place, or else only where no other was found. A landing is the lowest such one that an atom dropped from that side relaxed into, which can lie within the sheet, or at which the proposed paths stopped at over 2.0 Å from the middle on that side, if the way from there has the same top. A barrier is the path's top over that landing, so it leaves out the energy to get away again afterwards. The binding energy is the free atom's and the empty sheet's, less that of the deepest minimum that counts, which needn't lie on the path. A height is over the sheet's middle plane, as that lies about the atom. The solid metal is fcc Pd. An atom is out of its place if it has lost over half of its bonds or, except at a landing, if the guest has taken its site. Such exchanges weren't searched for, and can lie much deeper.", "empty_sheet": {"cell": "Sn16S32", "unstrained_lattice_constant_A": 3.655, "faces_are_alike": true, "widest_straight_channel_radius_to_the_nuclei_A": 1.21, "cell_moment_muB": {"r²SCAN+rVV10": 0.0, "HSE06+rVV10": 0.0, "rev-vdW-DF2": 0.0, "RPBE": 0.0}, "highest_filled_and_lowest_empty_level_from_the_upper_vacuum_eV": {"r²SCAN+rVV10": [-7.16, -5.14], "HSE06+rVV10": [-7.49, -4.97]}}, "free_atom_moment_muB": {"r²SCAN+rVV10": 0.0, "HSE06+rVV10": 0.0, "rev-vdW-DF2": 0.0, "RPBE": 0.0}, "energies": {"barrier_from_above_eV": {"r²SCAN+rVV10": 2.14, "HSE06+rVV10": 2.08, "rev-vdW-DF2": 2.03, "RPBE": 2.02}, "binding_energy_eV": {"r²SCAN+rVV10": 3.59, "HSE06+rVV10": 3.05, "rev-vdW-DF2": 3.33, "RPBE": 2.38}, "top_over_the_free_atom_eV": {"r²SCAN+rVV10": -1.44, "HSE06+rVV10": -0.96, "rev-vdW-DF2": -1.3, "RPBE": -0.36}, "deepest_minimum_over_the_solid_metal_eV": {"r²SCAN+rVV10": 0.85}, "top_over_the_solid_metal_eV": {"r²SCAN+rVV10": 3.0}}, "rates": {"about": "log₁₀ of the passages a second of an atom at the upper landing, by Arrhenius's law with an assumed, and not calculated, attempt frequency of 10¹³ per second. It leaves out getting away on the far side, and the atom's leaving by easier ways.", "at_100_C": {"r²SCAN+rVV10": -15.9, "HSE06+rVV10": -15.1, "rev-vdW-DF2": -14.4, "RPBE": -14.3, "spread_in_decades": 1.6}, "at_400_C": {"r²SCAN+rVV10": -3.0, "HSE06+rVV10": -2.6, "rev-vdW-DF2": -2.2, "RPBE": -2.1, "spread_in_decades": 0.9}}, "top_of_the_path": {"nearest_neighbours_A": {"S": [2.32, 2.53], "Sn": [2.5, 2.51, 2.68]}, "guest_hirshfeld_moment_muB": 0.0, "guest_bader_charge_e": -0.1, "sheet_bonds_opened": ["S–Sn from 2.57 to 4.58 Å", "S–Sn from 2.57 to 3.44 Å", "S–Sn from 2.57 to 3.39 Å"], "largest_move_of_a_sheet_atom_A": 1.12, "cell_moment_muB": {"r²SCAN+rVV10": 0.0, "HSE06+rVV10": 0.0, "rev-vdW-DF2": 0.0, "RPBE": 0.0}, "highest_filled_and_lowest_empty_level_from_the_upper_vacuum_eV": {"r²SCAN+rVV10": [-6.3, -5.1], "HSE06+rVV10": [-6.7, -4.94]}, "energy_of_bending_the_sheet_alone_eV": 2.47}, "structures": {"about": "Cartesian positions in Å, from r²SCAN+rVV10, of the guest and of 24 of the sheet's atoms about its way.", "cell": [[14.62, 0.0, 0.0], [-7.31, 12.662, 0.0], [0.0, 0.0, 17.0]], "empty": ["Sn -0.91 1.58 0.00", "S 0.91 0.53 1.46", "S -0.91 -0.53 -1.46", "Sn -2.74 4.75 0.00", "S -0.91 3.69 1.46", "S -2.74 2.64 -1.46", "Sn 0.91 -1.58 0.00", "S 2.74 -2.64 1.46", "S 0.91 -3.69 -1.46", "Sn 2.74 1.58 0.00", "S 4.57 0.53 1.46", "S 2.74 -0.53 -1.46", "Sn 0.91 4.75 0.00", "S 2.74 3.69 1.46", "S 0.91 2.64 -1.46", "Sn 4.57 -1.58 0.00", "S 4.57 2.64 -1.46", "Sn -4.57 1.58 0.00", "S -2.74 0.53 1.46", "S -4.57 -0.53 -1.46", "Sn -0.91 -4.75 0.00", "Sn -2.74 -1.58 0.00", "S -0.91 -2.64 1.46", "S -2.74 -3.69 -1.46"], "top_of_the_path": ["Pd 0.37 0.56 0.27", "Sn -1.31 1.91 -0.99", "S 1.40 0.33 2.34", "S -0.89 -0.46 -1.67", "Sn -2.83 4.85 -0.23", "S -1.03 3.56 1.00", "S -3.21 2.91 -2.00", "Sn 1.13 -1.79 0.77", "S 2.99 -2.91 1.88", "S 0.95 -3.51 -1.13", "Sn 2.89 1.42 0.60", "S 4.87 0.48 1.79", "S 2.84 -0.62 -0.98", "Sn 0.87 4.70 -0.29", "S 2.60 3.76 1.47", "S 0.88 2.71 -1.81", "Sn 4.71 -1.64 0.26", "S 4.42 2.50 -1.23", "Sn -4.69 1.59 -0.21", "S -2.70 0.72 1.04", "S -4.63 -0.53 -1.65", "Sn -0.93 -4.73 0.10", "Sn -2.69 -1.48 -0.20", "S -1.08 -2.64 1.60", "S -2.66 -3.70 -1.49"]}, "run_times": ["relaxation with r²SCAN+rVV10 in our DFT code (3 atoms): 7 s on 8 vCPUs (AMD EPYC).", "starting structures, relaxed by the learned potential PET-MAD-S 1.6 (48 atoms): 23 s on 4 vCPUs (AMD EPYC).", "r²SCAN+rVV10 relaxations in our DFT code, with searches for lower electronic states, 6 runs (48 to 49 atoms): 19 to 99 s each on 16 vCPUs (AMD EPYC).", "a search for resting places and paths, by the learned potential PET-MAD-S 1.6 (49 atoms): 545 s on 8 vCPUs (AMD EPYC).", "r²SCAN+rVV10 climbing elastic band in our DFT code, with a search for lower electronic states at its top, 2 runs (49 atoms): 247 to 347 s each on 16 vCPUs (AMD EPYC).", "single points in our DFT code, with searches for lower electronic states, by r²SCAN+rVV10, rev-vdW-DF2, RPBE, 4 runs (1 to 49 atoms): 143 to 214 s each on 16 vCPUs (AMD EPYC).", "HSE06+rVV10 single point in our DFT code, started from r²SCAN+rVV10's, with searches for lower electronic states, 4 runs (1 to 49 atoms): 18 to 31 s each on one H200.", "single points in our DFT code, with searches for lower electronic states, by r²SCAN+rVV10 (48 atoms): 23 s on 16 vCPUs (AMD EPYC).", "r²SCAN+rVV10 relaxation of the solid metal in our DFT code (1 atoms): 17 s on 8 vCPUs (AMD EPYC)."]}